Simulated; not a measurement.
{"formula": "Cs2TlI5", "space_group": "I4mm", "property": "band gap", "method": {"name": "HSE06, without phonons or spin–orbit coupling, but for the values that name the coupling", "program": "dft", "known_error": "In our tests on 150 semiconductors to which it gave 1 to 4 eV, HSE06 missed the measured gap by 0.3 eV on average, and was up to about 1 eV too narrow in ionic ones."}, "notes": ["HSE06's band edges were sought on its k-mesh, at points where the ground state's bands lie at or near their edges, and where its own levels pointed to a narrower gap. So a place that symmetry doesn't fix is usually taken from those bands, and is only rough.", "The change that spin–orbit coupling makes to the gap is from HSE06 made self-consistent with it.", "In our tests on 16 gaps under 4 eV, HSE06 with the coupling was 0.2 eV narrower than measured on average, and it can be 1 eV narrower in an ionic crystal.", "Coordinates of k are in the reciprocal axes of the conventional cell."], "values": {"band_gap_eV": 1.15, "gap_type": "indirect", "valence_top_at": "near k = (0.33, 0, 0.05)", "conduction_bottom_at": "Γ", "least_direct_gap_eV": 1.42, "least_direct_gap_at": "Γ", "band_gap_with_spin_orbit_eV": 1.07, "least_direct_gap_with_spin_orbit_eV": 1.15}, "structure": {"cell": {"a": 8.732, "c": 10.544}, "sites": [["Cs", "4b", 0, 0.5, 0], ["Tl", "2a", 0, 0, 0.2011], ["I", "2a", 0, 0, 0.9331], ["I", "8c", 0.2343, 0.2343, 0.2544]], "relaxed_in": "r²SCAN+rVV10", "starting_structure": "a calculated one from the Alexandria database"}, "ground_state": {"method": "r²SCAN+rVV10", "program": "dft", "energy_above_hull_meV_per_atom": 54, "band_gap_eV": 0.72, "band_gap_with_spin_orbit_eV": 0.67, "magnetic_order": "none"}, "notes_on_the_results": {"notes": ["At their nearest, the two edges' k-points lie 0.24 Å⁻¹ apart."]}, "run_times": {"this_property": ["HSE06 single point with band energies, 2 runs (8 atoms): 27 s (45 k-points, bands at 4 k-points) and 27 s (2×2×2 k-mesh, bands at 2 k-points) on 16 vCPUs.", "HSE06+SOC single point with band energies (8 atoms, 2×2×2 k-mesh, bands at 2 k-points): 2.1 min on 16 vCPUs (Intel Xeon).", "Together these used 48 vCPU-minutes."]}}